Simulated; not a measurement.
{"property": "core-level binding energies and their shifts (XPS)", "surface": "amorphous SiO₂ with 4.1 OH per nm²", "species": "HCHO (formaldehyde), after a reaction on the surface. Its O is bonded to 1 Si of the surface; its C is bonded to 1 O of the surface. It has gone into one of the slab's bonds. Within the slab 1 Si–O bond opened.", "structure_from": "r²SCAN+rVV10 in our DFT code relaxed it, after a search with a learned potential. That search was for the whole adsorbate and met this product on the way, so other products may lie lower, and the barrier to it wasn't calculated. In that functional it lies at -1.64 eV from the clean slab and the free adsorbate.", "series": ["Core levels of the products of the adsorption of aldehydes and ketones on amorphous SiO₂ with 4.1 OH per nm², changing the groups on the carbonyl", "Core levels of the products of the adsorption of HCHO on hydroxylated amorphous oxides, changing the oxide", "Core levels of the products of the adsorption of HCHO on hydroxylated SiO₂, changing its form and face", "Core levels of the products of the adsorption of HCHO on the metals, nitrides and oxides that meet in selective deposition, changing the surface"], "slab": "The slab was cut from a glass that the learned potential PET-MAD-S 1.6 quenched from the melt, and that r²SCAN+rVV10 relaxed to zero stress. Its lower part is held, and the cut bonds there are capped with H or OH. That potential chose which silanols to condense, and annealed the top, and r²SCAN+rVV10 then chose among several forms. Here its cell has 61 O, 29 Si, 14 H and C in all, on 1.45 nm², which makes 0.69 of the added species per nm². This is one patch of 1.5 nm² of one glass, whose sites differ from each other and from other patches'. It has strained small rings, and hollows about 5 Å deep. The clean face is metastable, as a rearranged form of a slab of 101 atoms lies about 1.6 eV lower in r²SCAN+rVV10.", "definition": "A binding energy is the energy that takes one electron out of that atom's core shell, with the other electrons relaxed and the nuclei held, as in the main line of an X-ray photoelectron spectrum (XPS). It counts from the clean face's vacuum level, with the substrate's own lines held where they are on the clean face, as spectra are aligned in practice. A measured spectrum counts from the sample's Fermi level, and so lies several eV lower, so it's the distances between the lines here, the substrate's included, that compare with one. A shift is this line less the other, so that a positive one is a higher binding energy. Its initial-state part is the change in the depth of the shell's Kohn–Sham level without a hole, and its final-state part is the rest, which is negative where the hole is better screened. Satellites, multiplets and vibrations are left out.", "method": "Plane-wave PAW DFT in VASP 6.6.1, in r²SCAN, HSE06 and PBEsol, all on that one structure, with a cutoff of 450 eV, real-space projectors, Gaussian smearing of 0.05 eV, the Γ point, and the Coulomb kernel cut off across the vacuum. The PAW files are O, Si_GW, H and C. Each energy is the difference of two self-consistent total energies, with and without the hole (ΔSCF). The hole is spherical and has no spin, and the rest of the core is frozen. The runs have no spin. The electron leaves the slab. Our own classical correction turns the thin slab, with a hole in every cell, into a thick solid with one hole. It treats the hole as a charge in a layered dielectric (after Komsa and Pasquarello, Phys. Rev. Lett. 110, 095505, 2013), whose permittivity is the slab's own answer to a field in r²SCAN. With a hole the bands' fillings are held, with few or no empty bands, so VASP's warnings of too few bands and of their order are expected. The energy is minimised until a step gains under 3 meV, or for at most 16 steps (twice, if those still gain over 30), in PBEsol from the ground state's orbitals, and then in each other functional from the last one's. That aims at the state which grows out of the ground state, though where the hole pulls an empty level down, electrons can drift into it. Charges are Bader's, from critic2, and count the hole's own. They're only a rough guide to a shift, since a hole makes its atom's basin swell, and the border between two atoms of one element moves easily. So a species' gain of Bader electrons overstates what the hole draws from the slab, most of all where its atom is bonded to the surface. A bond here is a distance within about 0.4 Å of the sum of two covalent radii.", "scale": "The calculation gives only differences, so each functional is made to match one measured line of each element, which no shift depends on: O 1s at 539.9 eV in H2O gas (as given by Ozaki et al., 2016); C 1s at 290.84 eV in CH4 gas (as given by Wang and Chong, 2025); Si 2p3/2 at 107.1 eV in SiH4 gas (our estimate from the 107.3 eV that Ozaki et al., 2016 give for Si 2p, which we take for the doublet's centre).", "known_errors": "Our lab check was on OH, water and small molecules on oxides, half of them on TiO₂. r²SCAN missed 14 measured shifts between two lines of one element in one sample by 0.30 eV on average, or 11% of their mean size (HSE06 by 0.31 eV and PBEsol by 0.29 eV), and by 1.1 at most, and had the right sign in 14 of the 14 of 0.2 eV or more. It missed 4 distances between lines of unlike elements by 0.34 eV on average, or 0.16% (HSE06 by 0.26 eV and PBEsol by 0.53 eV), and by 0.5 at most. That met our own marks. It had no case like this one, with such a species on this sort of substrate, so these values' errors may be larger. On the molecules by which we chose the PAW files, r²SCAN's shifts differed on average from those of all-electron PySCF, whose whole core relaxes, by 0.03 eV for O (2%; 8 molecules; 0.05 eV in the final-state part alone), 0.05 eV for C (1%; 10 molecules; 0.03 eV in the final-state part alone) and 0.18 eV for Si (7%; 6 molecules; 0.11 eV in the final-state part alone). In tests on a few insulators and semiconductors, a line moved by 0.03 eV on average and 0.16 at most with the holes twice as far apart, at the same coverage (21 holes, in PBEsol); by 0.03 eV on average and 0.10 at most with a thicker slab (9 holes, in PBEsol); by 0.01 eV on average and 0.08 at most with a finer k-mesh (15 holes, in PBEsol); by 0.03 eV on average and 0.13 at most with a cutoff of 600 eV and exact projectors (9 holes, in r²SCAN). Between our thin slabs of one compound, the distance of the substrate's own lines from each other varies by up to about 0.4 eV (0.7 in SrTiO₃). No shift of a surface species from a free molecule was checked against measurements, and such a one also has the error of the face's vacuum level. The lines are for this coverage, and include the field of the species in the other cells. In three PBEsol tests outside metals, a quarter of the coverage moved a line by 0.14 to 0.37 eV, or 14 to 27% of the species' change to the vacuum level. A line also depends on its structure: bonds 0.02 Å shorter moved one molecule's Hf 4f by 0.22 eV.", "substrate": {"about": "Its own lines are of a hole on one atom near the clean slab's middle, which is only 5 Å under its outermost atoms, moved by their initial-state shifts to the mean of that element's atoms there.", "binding_energy_eV": {"Si 2p3/2": {"r²SCAN": 108.86, "HSE06": 108.91, "PBEsol": 108.59}, "O 1s": {"r²SCAN": 538.2, "HSE06": 538.17, "PBEsol": 538.16}}, "standard_deviation_of_those_atoms'_levels_in_r²SCAN_eV": {"Si": 0.18, "O": 0.16}, "electronic_permittivity_in_the_slab's_middle_in_r²SCAN": 2.3, "change_of_the_vacuum_level_from_the_clean_face's_in_r²SCAN_eV": -0.32}, "lines": [{"line": "O 1s", "atom": "O1", "which_is": "O in CH2O, bonded to C, and to Si of the surface", "atoms_like_it_with_itself": 1, "bond_lengths_ang": {"C": [1.39], "surface Si": [1.63]}, "height_over_the_clean_face's_outermost_heavy_atom_ang": -2.2, "binding_energy_eV": {"r²SCAN": 538.48, "HSE06": 538.46, "PBEsol": 538.48}, "shifts": [{"from": "the substrate's own line", "eV": {"r²SCAN": 0.27, "HSE06": 0.29, "PBEsol": 0.32}, "initial-state_part_in_r²SCAN_eV": 0.23, "final-state_part_in_r²SCAN_eV": 0.04}, {"from": "free HCHO's O bonded to C", "eV": {"r²SCAN": -0.97, "HSE06": -0.96, "PBEsol": -1.12}, "initial-state_part_in_r²SCAN_eV": 0.62, "final-state_part_in_r²SCAN_eV": -1.59}], "in_r²SCAN": {"bader_charge_without_and_with_the_hole_e": [-1.4, -0.79], "species'_gain_of_bader_electrons_with_the_hole": 0.28, "correction_for_the_hole's_images_already_included_eV": 2.13}}, {"line": "C 1s", "atom": "C2", "which_is": "C in CH2O, bonded to 2 H and O, and to O of the surface", "atoms_like_it_with_itself": 1, "bond_lengths_ang": {"H": [1.09, 1.1], "O": [1.39], "surface O": [1.42]}, "height_over_the_clean_face's_outermost_heavy_atom_ang": -1.1, "binding_energy_eV": {"r²SCAN": 294.39, "HSE06": 294.47, "PBEsol": 294.22}, "shifts": [{"from": "free HCHO's C bonded to 2 H and O", "eV": {"r²SCAN": -0.25, "HSE06": -0.2, "PBEsol": -0.37}, "initial-state_part_in_r²SCAN_eV": 1.41, "final-state_part_in_r²SCAN_eV": -1.66}], "in_r²SCAN": {"bader_charge_without_and_with_the_hole_e": [1.06, -0.03], "species'_gain_of_bader_electrons_with_the_hole": 0.65, "correction_for_the_hole's_images_already_included_eV": 2.2}}, {"line": "Si 2p3/2", "atom": "Si3", "which_is": "surface Si bonded to 3 O, and to O of the species", "atoms_like_it_with_itself": 1, "bond_lengths_ang": {"O": [1.61, 1.61, 1.62], "species O": [1.63]}, "height_over_the_clean_face's_outermost_heavy_atom_ang": -3.5, "binding_energy_eV": {"r²SCAN": 108.82, "HSE06": 108.87, "PBEsol": 108.57}, "shifts": [{"from": "the substrate's own line", "eV": {"r²SCAN": -0.04, "HSE06": -0.04, "PBEsol": -0.01}, "initial-state_part_in_r²SCAN_eV": -0.11, "final-state_part_in_r²SCAN_eV": 0.07}], "in_r²SCAN": {"bader_charge_without_and_with_the_hole_e": [3.23, 3.49], "correction_for_the_hole's_images_already_included_eV": 2.07}}, {"line": "O 1s", "atom": "O4", "which_is": "surface O bonded to Si, and to C of the species", "atoms_like_it_with_itself": 1, "bond_lengths_ang": {"Si": [1.64], "species C": [1.42]}, "hydrogen_bonds": ["accepted from O, 1.89 Å from the H"], "height_over_the_clean_face's_outermost_heavy_atom_ang": -0.9, "binding_energy_eV": {"r²SCAN": 538.8, "HSE06": 538.8, "PBEsol": 538.83}, "shifts": [{"from": "the substrate's own line", "eV": {"r²SCAN": 0.59, "HSE06": 0.63, "PBEsol": 0.67}, "initial-state_part_in_r²SCAN_eV": 0.58, "final-state_part_in_r²SCAN_eV": 0.01}], "in_r²SCAN": {"bader_charge_without_and_with_the_hole_e": [-1.39, -0.79], "correction_for_the_hole's_images_already_included_eV": 2.21}}], "agreement_of_the_functionals": {"shifts_whose_sign_they_agree_on": 4, "shifts_whose_sign_they_disagree_on": 0, "other_shifts_within_0.1_eV_of_zero_in_one_or_more": 1, "their_mean_span": "0.10 eV, or 23% of the shifts' mean size"}, "clean_face's_top_atoms'_binding_energies_in_r²SCAN_eV": ["O bonded to H and Si, 0.0 Å deep: 537.80", "O bonded to H and Si, 0.4 Å deep: 538.92", "Si bonded to 4 O, 1.7 Å deep: 108.88", "O bonded to 2 Si, 2.8 Å deep: 538.15"], "structure": {"about": "In Å, with z along the outward normal. The atoms with lines are numbered, and the rest of the species and the slab's nearest atoms follow.", "cell_ang": [[12.048, 0.0, 0.0], [-0.184, 12.041, 0.0], [0.0, 0.0, 21.0]], "atoms": ["O1 0.00 0.00 0.00", "C2 0.19 0.72 1.18", "Si3 1.03 -0.16 -1.25", "O4 -0.92 1.60 1.36", "H 1.12 1.30 1.15", "H 0.19 0.03 2.02", "O 0.18 -0.58 -2.55", "O 1.75 1.25 -1.51", "O 2.11 -1.33 -0.94", "Si -0.85 3.20 0.99", "H -2.52 0.63 1.12", "O -2.33 3.78 1.20", "O -0.30 3.40 -0.50", "O 0.22 3.99 1.93", "O -3.39 0.19 1.04", "Si -1.38 -0.92 -2.75", "H 0.13 3.90 2.88", "O -2.28 0.11 -1.89", "Si 3.23 1.85 -1.79", "O 1.61 -2.57 1.35", "Si 2.79 -2.07 0.35", "O -0.86 -3.21 0.79", "O 4.21 1.19 -0.67", "O 3.80 -0.96 0.96"]}, "run_times": ["the ground state of a slab in VASP, in PBEsol and then r²SCAN and then HSE06, with its answer to a field (105 atoms): 735 s on 16 vCPUs (AMD EPYC).", "a core hole of a slab in VASP, in PBEsol and then r²SCAN and then HSE06, 4 runs (105 atoms): 361 to 631 s each on 16 vCPUs (AMD EPYC, Intel Xeon)."]}